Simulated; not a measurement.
{"formula": "Sn3Sb2As", "space_group": "I4/mmm", "property": "Bader charges", "method": {"name": "r²SCAN+rVV10, with Bader's analysis of the density", "program": "our DFT code", "known_error": "In our tests on over 100 crystals, our DFT code's and VASP's mean charges of an element differed by 0.01 e in the median, and by about 0.3 e at most, in perchlorates, where our DFT code's match a calculation with all the electrons."}, "notes": ["Sites are numbered by element in the order of the structure's list, and are given only where an element's atoms differ by 0.05 e or more.", "A Bader charge is not an oxidation state: in a salt it's usually smaller, and in an alloy it also counts how the atoms share the space.", "Our own script averages the atoms' charges, and gives any maximum of the density on a bond between two like atoms of a non-metal or metalloid to those atoms.", "Electrons between the atoms, as in an electride, count as an atom's unless the density has a maximum there.", "The values leave out spin–orbit coupling."], "values": {"mean_charges_e": {"Sn": 0.49, "Sb": -0.36, "As": -0.76}, "charges_of_unlike_sites_e": {"Sn1": 0.59, "Sn2": 0.44}, "mean_basin_volumes_Å3": {"Sn": 24.2, "Sb": 30.5, "As": 27.4}}, "structure": {"cell": {"a": 4.239, "c": 17.926}, "sites": [["Sn", "2a", 0, 0, 0], ["Sn", "4e", 0, 0, 0.3422], ["Sb", "4e", 0, 0, 0.168], ["As", "2b", 0, 0, 0.5]], "relaxed_in": "r²SCAN+rVV10", "starting_structure": "a calculated one from the Alexandria database"}, "ground_state": {"method": "r²SCAN+rVV10", "program": "our DFT code", "energy_above_hull_meV_per_atom": 29, "magnetic_order": "none"}, "run_times": {"this_property": ["Our DFT code, r²SCAN+rVV10 single point with Bader charges (6 atoms, 576 k-points): 18 s on 4 vCPUs (AMD EPYC)."]}}